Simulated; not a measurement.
{"formula": "CaYAu5Ga2", "space_group": "P4/mmm", "property": "orbital make-up of the electronic states", "method": {"name": "r²SCAN, with Löwdin's projections of the states", "program": "our DFT code", "known_error": "In our tests on 61 crystals, our DFT code and VASP agreed within 0.05 eV on a centre and 1 point on a share nine times in ten, but another choice of orbitals often changes a share by 10 to 60% of itself, and typically moves a centre by 0.1 eV, or by 0.3 for an early metal's d and 0.7 for a metal's p."}, "notes": ["Our DFT code projects the states on free atoms' orbitals, made orthogonal by Löwdin's method, and our own script averages over energy, so counts and shares are approximate.", "A shell's centre is the mean energy of the middle 80% of its filled states, over all its element's atoms, and its marks are the means around their 10% and 90% points. Its count includes its share of the bonds, so a formally empty shell has one too.", "Energies are from the Fermi level, and states are counted down to −12 eV, or −17 for Y 4d, Ga 4s and Ga 4p. A shell may have gaps between its marks, so its centre is a mean and needn't be a level. Weight in a distant band can pull a mark far out, and the centre too.", "Densities of states are of both spins, and are converged to about 5%, except beside narrow peaks and in dips. Those at the Fermi level are averaged over about 0.1 eV, so beside a steep edge they take in its tail.", "The rest of the states lies in shells that aren't named, such as most elements' outer s, or in no orbital, as between the atoms. Most metals' empty p shells aren't projected on, so their neighbours' counts and shares take in part of that weight.", "The empty d shell of Ca is projected on for the shares, and not for the counts.", "The d shells of Ca and Y are wide enough to take in part of the neighbours' states, so their weight in the filled states and at the Fermi level can be too high.", "These states are calculated without spin–orbit coupling, which would split Au 5d."], "structure": {"cell": {"a": 4.451, "c": 8.961}, "sites": [["Ca", "1a", 0, 0, 0], ["Y", "1b", 0, 0, 0.5], ["Au", "1c", 0.5, 0.5, 0], ["Au", "4i", 0, 0.5, 0.2294], ["Ga", "2h", 0.5, 0.5, 0.3656]], "relaxed_in": "r²SCAN", "starting_structure": "a calculated one from the Alexandria database"}, "values": {"filled_shells": {"Y 4d": {"electrons_per_atom": 1.9, "centre_eV": -2.71, "lower_mark_eV": -7.1, "upper_mark_eV": -0.2}, "Au 5d": {"electrons_per_atom": 9.7, "centre_eV": -4.93, "lower_mark_eV": -6.2, "upper_mark_eV": -3.5}, "Ga 4s": {"electrons_per_atom": 1.2, "centre_eV": -7.67, "lower_mark_eV": -9.8, "upper_mark_eV": -2.2}, "Ga 4p": {"electrons_per_atom": 2.7, "centre_eV": -3.7, "lower_mark_eV": -7.3, "upper_mark_eV": -0.6}}, "states_at_the_fermi_level_per_eV_per_atom": 0.39, "mean_states_per_eV_per_atom_in_ranges_from_the_fermi_level": {"−1.5 to 0 eV": 0.34, "−0.3 to 0 eV": 0.39, "0 to 0.3 eV": 0.37, "0 to 1.5 eV": 0.37}, "shares_at_the_fermi_level_percent": {"Y 4d": 24, "Ga 4p": 20, "Au 5d": 12, "Ca 3d": 9, "Ga 4s": 4, "the rest": 31}, "states_at_the_fermi_level_per_eV_per_atom_of_its_element": {"Ca 3d": 0.31, "Y 4d": 0.86, "Au 5d": 0.088, "Ga 4s": 0.068, "Ga 4p": 0.36}}, "ground_state": {"method": "r²SCAN", "program": "our DFT code", "energy_above_hull_meV_per_atom": 94, "magnetic_order": "none"}, "notes_on_the_results": {"notes": ["Within 1.5 eV of the Fermi level the density of states, per eV and atom and averaged over about 0.1 eV, is highest (0.44) at the upper end of that range. Within 1.5 eV of the Fermi level it is lowest (0.28) at −1.15 eV."]}, "run_times": {"this_property": ["Our DFT code, r²SCAN single point with density of states, 2 runs (9 atoms, 256 k-points, 1,800-point k-mesh for the density of states): 16 to 17 s each on 16 vCPUs.", "Of these, the runs added for the analysis of the shells (methods run: r²SCAN) used 4.5 vCPU-minutes.", "Of these, the runs added for the analysis of the Fermi level (methods run: r²SCAN) used 4.3 vCPU-minutes.", "A calculation may also rest on runs that weren't added for it."]}}